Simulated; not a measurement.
{"formula": "AgBi5Te8", "space_group": "F-43m", "property": "spin–orbit splittings at the band edges", "method": {"name": "r²SCAN with spin–orbit coupling", "program": "dft", "known_error": "In our tests on 11 semiconductors with no atom heavier than tellurium, r²SCAN's split-off energies were typically 5% under the measured ones (in Carrier and Wei, arXiv:cond-mat/0403409), while its gaps are usually too narrow, and its spin splittings have had only one test against measurement (Sakano et al., arXiv:1205.3005)."}, "notes": ["The bands, and so the gap, were made self-consistent with spin–orbit coupling, with no atom moved.", "Coordinates of k are in the reciprocal axes of the conventional cell.", "The remaining notes are on the crystal's structure and ground state.", "The ground state's two gaps alone don't show whether spin–orbit coupling has inverted the bands.", "r²SCAN+rVV10 puts Cu's and Ag's filled d levels too high, so such a compound's gap is typically 0.6 to 1.1 eV too narrow, and can close.", "With spin–orbit coupling a gap in r²SCAN+rVV10 is usually too narrow, unless the bands are inverted, so it needn't be nearer the real one than the gap without."], "caution": "Some of these results are doubtful; see the notes after them.", "structure": {"cell": {"a": 12.811}, "sites": [["Ag", "4a", 0, 0, 0], ["Bi", "4c", 0.25, 0.25, 0.25], ["Bi", "16e", 0.6308, 0.6308, 0.6308], ["Te", "16e", 0.3843, 0.3843, 0.3843], ["Te", "16e", 0.8728, 0.8728, 0.8728]], "relaxed_in": "r²SCAN+rVV10", "starting_structure": "a calculated one from the Alexandria database"}, "values": {"r²SCAN_gap_without_the_coupling_eV": 1.02, "r²SCAN_gap_with_the_coupling_eV": 0.55, "valence_top_at": "W", "conduction_bottom_at": "near k = (1, 0.15, 0)", "valence_spin_splitting_meV": 39, "conduction_spin_splitting_meV": 260, "conduction_spin_splitting_coefficient_α_eV_Å": 1.9}, "ground_state": {"method": "r²SCAN+rVV10", "program": "dft", "energy_above_hull_meV_per_atom": 90, "magnetic_order": "none"}, "notes_on_the_results": {"notes": ["In so narrow a gap the coupling may have inverted the bands, which this calculation doesn't check.", "Without the coupling, neither edge is a threefold level that lies clear of the other bands, so no split-off energy is given.", "Spins at the valence edge: the band's two branches lie 39 meV apart. The edge is a valley away from the k-points at which time reversal makes them meet, so it has no linear coefficient. Of such points the band comes nearest to the edge at X, 182 meV lower, near which its branches part by 2αk, with α of 0.52 eV Å across [1 0 0] and next to nothing along it.", "Spins at the conduction edge: the band's two branches lie 261 meV apart. The edge lies 0.072 Å⁻¹ from X, where time reversal makes them meet, and 64 meV lower than the band there. Near X they part by 2αk, with a linear coefficient α of 1.92 eV Å across [1 0 0] and next to nothing along it. The spins turn the opposite way to k as k goes round the point, in Dresselhaus's pattern. Their component along any one axis makes up at most 50% of their squared length, with each direction of k weighted by its splitting squared. The points that are equivalent to it, or nearly, have other axes, and over them all the share is 33%. Rashba's pattern makes up 0% of the spins' squared length, with the same weights."]}, "run_times": {"this_property": ["r²SCAN single point, 2 runs (14 atoms): 8 s (16 k-points) and 18 s (4×4×4 k-mesh) on 4 vCPUs (AMD EPYC).", "r²SCAN single point with band energies, 2 runs (14 atoms, 16 k-points, bands at 22 k-points): 27 to 37 s each on 4 vCPUs (AMD EPYC).", "r²SCAN+SOC single point with band energies (14 atoms, 16 k-points, with a search for the band edges over many further k-points): 60 s on 16 vCPUs (AMD EPYC).", "Together these used 22 vCPU-minutes."]}}